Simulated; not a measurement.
{"formula": "Na3Cu3P2", "space_group": "R-3m", "property": "band gap", "method": {"name": "HSE06, without phonons or spin–orbit coupling, but for the values that name the coupling", "program": "dft", "known_error": "In our tests on 80 compounds of Cu or Ag, HSE06 missed the measured gap by 0.35 eV on average, and was usually too narrow."}, "notes": ["HSE06's band edges were sought on its k-mesh, at points where the ground state's bands lie at or near their edges, and where its own levels pointed to a narrower gap. So a place that symmetry doesn't fix is usually taken from those bands, and is only rough.", "Coordinates of k are in the reciprocal axes of the conventional cell."], "values": {"band_gap_eV": 1.0, "gap_type": "indirect", "valence_top_at": "zone-boundary point k = (0, 0, 1.5)", "conduction_bottom_at": "zone-boundary point k = (0, 0.5, 1)", "least_direct_gap_eV": 1.33, "least_direct_gap_at": "near k = (0, 0, 0.56)", "band_gap_with_spin_orbit_eV": 0.98}, "structure": {"cell": {"a": 5.162, "c": 19.011}, "sites": [["Na", "3a", 0, 0, 0], ["Na", "6c", 0, 0, 0.4075], ["Cu", "9d", 0.5, 0, 0.5], ["P", "6c", 0, 0, 0.2547]], "relaxed_in": "r²SCAN", "starting_structure": "a calculated one, made by putting other elements into a structure from the Materials Project or the Crystallography Open Database and relaxing it with the learned potential PET-OMat"}, "ground_state": {"method": "r²SCAN", "program": "dft", "energy_above_hull_meV_per_atom": 0, "band_gap_eV": 0.55, "magnetic_order": "none"}, "notes_on_the_results": {"notes": ["The gap with spin–orbit coupling is HSE06's, less the 0.02 eV that the coupling takes from the gap in r²SCAN on this structure."]}, "run_times": {"this_property": ["HSE06 single point with band energies (8 atoms, 108 k-points, bands at 2 k-points): 13 s on 16 vCPUs (AMD EPYC).", "r²SCAN+SOC single point with band energies (8 atoms, 108 k-points, with a search for the band edges over many further k-points): 8 s on 16 vCPUs (Intel Xeon).", "Together these used 5.6 vCPU-minutes.", "Of these, the runs added for a study of the band edges with spin–orbit coupling (methods run: r²SCAN+SOC) used 2.1 vCPU-minutes.", "A calculation may also rest on runs that weren't added for it."]}}